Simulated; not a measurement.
{"formula": "UO2(SO4)", "space_group": "P2_1/c", "property": "Bader charges", "method": {"name": "r²SCAN, with Bader's analysis of the density", "program": "our DFT code", "known_error": "In our tests on over 100 crystals, our DFT code's and VASP's mean charges of an element differed by 0.01 e in the median, and by about 0.3 e at most, in perchlorates, where our DFT code's match a calculation with all the electrons."}, "notes": ["Sites are numbered by element in the order of the structure's list, and are given only where an element's atoms differ by 0.05 e or more.", "A Bader charge is not an oxidation state: in a salt it's usually smaller, and in an alloy it also counts how the atoms share the space.", "Our own script averages the atoms' charges, and gives any maximum of the density on a bond between two like atoms of a non-metal or metalloid to those atoms.", "The values leave out spin–orbit coupling.", "The remaining notes are on the crystal's structure and ground state.", "Where empty 5f levels set the gap, that in r²SCAN can be far narrower than a hybrid functional's, and we haven't tested it against measurement.", "With spin–orbit coupling a gap in r²SCAN is usually too narrow, so it needn't be nearer the real one than the gap without."], "values": {"mean_charges_e": {"U": 3.16, "S": 4.14, "O": -1.22}, "charges_of_unlike_sites_e": {"O1": -0.96, "O2": -1.37, "O3": -0.83, "O4": -1.38, "O5": -1.38, "O6": -1.38}, "mean_basin_volumes_Å3": {"U": 14.6, "S": 3.4, "O": 16.5}}, "structure": {"cell": {"a": 6.776, "b": 5.829, "c": 12.9, "beta": 102.8}, "sites": [["U", "4e", 0.1818, 0.2562, 0.3377], ["S", "4e", 0.2823, 0.5423, 0.6038], ["O", "4e", 0.0981, 0.5252, 0.2719], ["O", "4e", 0.1116, 0.705, 0.5938], ["O", "4e", 0.2522, 0.509, 0.8993], ["O", "4e", 0.257, 0.1488, 0.1748], ["O", "4e", 0.2872, 0.0505, 0.9985], ["O", "4e", 0.4724, 0.6637, 0.6475]], "relaxed_in": "r²SCAN", "starting_structure": "a calculated one from the Materials Project"}, "ground_state": {"method": "r²SCAN", "program": "our DFT code", "energy_above_hull_meV_per_atom": 0, "magnetic_order": "none"}, "notes_on_the_results": {"notes": ["The basins leave out 6% of the cell, where the density is under 0.001 electrons per bohr³."]}, "run_times": {"this_property": ["Our DFT code, r²SCAN single point with Bader charges (32 atoms, 105 k-points): 58 s on 16 vCPUs (AMD EPYC)."]}}